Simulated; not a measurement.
{"formula": "Ba2MgAl2As4", "space_group": "C2/m", "property": "spin–orbit splittings at the band edges", "method": {"name": "r²SCAN with spin–orbit coupling", "program": "dft", "known_error": "In our tests on 11 semiconductors with no atom heavier than tellurium, r²SCAN's split-off energies were typically 5% under the measured ones (in Carrier and Wei, arXiv:cond-mat/0403409), while its gaps are usually too narrow, and its spin splittings have had only one test against measurement (Sakano et al., arXiv:1205.3005)."}, "notes": ["The bands, and so the gap, were made self-consistent with spin–orbit coupling, with no atom moved.", "The crystal has an inversion, which with time reversal keeps every level twofold, so no band's spins are split.", "Coordinates of k are in the reciprocal axes of the conventional cell."], "caution": "The crystal's structure or ground state is in some doubt; see the notes after the results.", "values": {"r²SCAN_gap_without_the_coupling_eV": 0.62, "r²SCAN_gap_with_the_coupling_eV": 0.62, "valence_top_at": "zone-boundary point k = (0.5, 0.5, 0)", "conduction_bottom_at": "zone-boundary point k = (1, 0, 0)", "valence_spin_splitting_meV": 0, "valence_spin_splitting_coefficient_α_eV_Å": 0, "conduction_spin_splitting_meV": 0, "conduction_spin_splitting_coefficient_α_eV_Å": 0}, "structure": {"cell": {"a": 15.778, "b": 4.043, "c": 7.562, "beta": 108.73}, "sites": [["Ba", "4i", 0.1215, 0, 0.5399], ["Mg", "2a", 0, 0, 0], ["Al", "4i", 0.3308, 0, 0.0161], ["As", "4i", 0.2133, 0, 0.1894], ["As", "4i", 0.4796, 0, 0.2329]], "relaxed_in": "r²SCAN+rVV10", "starting_structure": "a calculated one from the Alexandria database"}, "ground_state": {"method": "r²SCAN+rVV10", "program": "dft", "energy_above_hull_meV_per_atom": 47, "magnetic_order": "none"}, "notes_on_the_results": {"notes": ["Without the coupling, neither edge is a threefold level that lies clear of the other bands, so no split-off energy is given.", "The remaining notes are on the crystal's structure and ground state.", "At its size, the gap in r²SCAN+rVV10 is typically 20 to 40% too narrow, by our tests, and can be under half the real one."]}, "run_times": {"this_property": ["r²SCAN single point, 2 runs (9 atoms): 8 s (48 k-points) and 12 s (160 k-points) on 4 vCPUs (AMD EPYC).", "r²SCAN single point with band energies (9 atoms, 96 k-points, bands at 178 k-points): 12 s on 16 vCPUs (AMD EPYC).", "r²SCAN single point with band energies, 2 runs (9 atoms, 96 k-points): 15 s (bands at 26 k-points) and 18 s (bands at 39 k-points) on 4 vCPUs (AMD EPYC).", "r²SCAN+SOC single point with band energies (9 atoms, 80 k-points, with a search for the band edges over many further k-points): 26 s on 16 vCPUs (AMD EPYC).", "Together these used 14 vCPU-minutes."]}}